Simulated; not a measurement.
{"formula": "BaIr2AsP", "space_group": "I4mm", "property": "relaxed structure and formation energy", "method": {"name": "r²SCAN", "program": "our DFT code", "known_error": "On compounds other than oxides and halides in our tests, it missed measured formation enthalpies by 0.06 eV per atom and volumes by 1.6% on average. Its competing phases and elements may have used any of our builds. Put on one zero, their energies agreed within 0.13 meV per atom in nine of ten, but about one magnetic run in fifty ended in another state."}, "notes": ["A learned potential took the relaxation's first steps, and DFT finished it. No distortion of lower symmetry was looked for, except any that an order of spins or orbitals brings, so the crystal may be unstable against one.", "The values with spin–orbit coupling rest on a further run, with no atom moved. All the others leave it out. In our tests on six compounds, our DFT code and VASP differed by 0.01 eV per atom on average in the coupling's effect on the formation energy.", "The hull is built from a list of measured and predicted phases of these elements, in the same method. Most of those were relaxed by a learned potential and then loosely by DFT, which in a few left the potential's cell as it was.", "In our tests the cohesive energies of 22 transition metals missed by 0.4 eV per atom on average, and a compound carries its elements' errors in proportion.", "The states at the Fermi level are averaged over about 0.1 eV.", "Our list of phases has no other structure of this formula, so none was compared."], "values": {"formation_energy_eV_per_atom": -0.875, "energy_above_hull_meV_per_atom": 6, "cohesive_energy_eV_per_atom": 5.38, "band_gap_eV": 0.0, "states_at_fermi_level_per_eV_per_atom": 0.52, "unenhanced_sommerfeld_coefficient_mJ_per_K2_per_mol_of_atoms": 1.23, "density_g_per_cm3": 10.04, "volume_Å3_per_atom": 20.76, "magnetic_order": "none", "formation_energy_with_spin_orbit_eV_per_atom": -0.853, "band_gap_with_spin_orbit_eV": 0.0, "states_at_fermi_level_with_spin_orbit_per_eV_per_atom": 0.53, "dimensions_of_bonding": 3, "is_polar": true, "nearest_neighbours_Å": {"Ir–P": 2.34, "Ir–As": 2.48, "Ba–P": 3.39}, "neighbours": {"Ba": "4 P at 3.39 Å and 4 As at 3.43 Å [BaP₄As₄ cube]", "Ir": "2 P at 2.34 Å, 2 As at 2.48 Å and 4 Ir at 2.83 Å [IrP₂As₂ tetrahedron, angles 108 to 118°]", "As": "4 Ir at 2.48 Å and 4 Ba at 3.43 Å", "P": "4 Ir at 2.34 Å and 4 Ba at 3.39 Å"}, "shortest_distances_of_other_pairs_Å": {"Ba–Ir": 3.66}, "lowest_mixture_of_other_formulas": [{"formula": "BaIr2As2", "space_group": "I4/mmm", "share_of_atoms": 0.5, "formation_energy_eV_per_atom": -0.754, "structure_is_by_analogy": true}, {"formula": "BaIr2P2", "space_group": "C2/c", "share_of_atoms": 0.5, "formation_energy_eV_per_atom": -1.009, "structure_is_from": "Alexandria"}], "energy_above_that_mixture_meV_per_atom": 6}, "structure": {"cell": {"a": 4.007, "c": 12.931}, "sites": [["Ba", "2a", 0, 0, 0], ["Ir", "4b", 0, 0.5, 0.2368], ["As", "2a", 0, 0, 0.3499], ["P", "2a", 0, 0, 0.6434]], "relaxed_in": "r²SCAN", "before_relaxation": {"source": "a calculated one from the Open Quantum Materials Database", "space_group": "I4mm", "cell": {"a": 4.038, "c": 12.928}, "sites": [["Ba", "2a", 0, 0, 0], ["Ir", "4b", 0, 0.5, 0.2381], ["As", "2a", 0, 0, 0.3529], ["P", "2a", 0, 0, 0.6435]]}}, "notes_on_the_results": {"notes": ["Through its 4 As and 4 P, Ba shares faces with 4 Ba, edges with 4 Ba and 8 Ir, and corners with 16 Ir. Through its 2 As and 2 P, Ir shares edges with 4 Ba and 4 Ir, and corners with 8 Ba and 4 Ir (Ir–P/As–Ir 108 to 118°).", "The formation energy is relative to bcc Ba, fcc Ir, black As (not its usual form) and black P (measured enthalpies usually start from red P or else from white P, which lies higher).", "The BaIr₂P₂ in the mixture lies 28 meV per atom below a measured form, which is in space group I4/mmm (COD 1531850).", "No lower state came from starting with parallel or opposed spins."]}, "run_times": {"relaxation_and_ground_state": ["The learned potential PET-MAD, first guess at the structure, which DFT may not use (5 atoms): 14 s on 4 vCPUs (AMD EPYC).", "Our DFT code, r²SCAN single point, 12 runs: from 7 s (5 atoms, 400 k-points, light settings) to 23 s (10 atoms, 200 k-points, spin-polarised, light settings) on 4 vCPUs (AMD EPYC), summing to 2.5 min.", "Our DFT code, r²SCAN relaxation (5 atoms, 400 k-points, 6 steps): 15 s on 4 vCPUs (AMD EPYC).", "Our DFT code, r²SCAN single point with band energies (5 atoms, 400 k-points, bands at 184 k-points): 19 s on 4 vCPUs (AMD EPYC).", "Our DFT code, r²SCAN single point with density of states (5 atoms, 243 k-points, 1,944-point k-mesh for the density of states): 18 s on 4 vCPUs (AMD EPYC).", "Our DFT code, r²SCAN+SOC single point with density of states (5 atoms, 243 k-points, 1,944-point k-mesh for the density of states): 25 s on 16 vCPUs (AMD EPYC).", "Together these used 21 vCPU-minutes."]}}